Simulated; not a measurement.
{"formula": "Ru2Zn2P", "space_group": "P4/mbm", "property": "orbital make-up of the electronic states", "method": {"name": "r²SCAN, with Löwdin's projections of the states", "program": "our DFT code", "known_error": "In our tests on 61 crystals, our DFT code and VASP agreed within 0.05 eV on a centre and 1 point on a share nine times in ten, but another choice of orbitals often changes a share by 10 to 60% of itself, and typically moves a centre by 0.1 eV, or by 0.3 for an early metal's d and 0.7 for a metal's p."}, "notes": ["Our DFT code projects the states on free atoms' orbitals, made orthogonal by Löwdin's method, and our own script averages over energy, so counts and shares are approximate.", "A shell's centre is the mean energy of the middle 80% of its filled states, over all its element's atoms, and its marks are the means around their 10% and 90% points. Its count includes its share of the bonds, so a formally empty shell has one too.", "In our tests against measurement (in arXiv:1505.05245 and arXiv:2007.11150), r²SCAN put the d states of Zn and Cd 1.6 to 3.2 eV too high.", "Energies are from the Fermi level, and states are counted down to −12 eV, or −17 for Zn 3d and P 3p. A shell may have gaps between its marks, so its centre is a mean and needn't be a level. Weight in a distant band can pull a mark far out, and the centre too.", "Densities of states are of both spins, and are converged to about 5%, except beside narrow peaks and in dips. Those at the Fermi level are averaged over about 0.1 eV, so beside a steep edge they take in its tail.", "The rest of the states lies in shells that aren't named, such as most elements' outer s, or in no orbital, as between the atoms. Most metals' empty p shells aren't projected on, so their neighbours' counts and shares take in part of that weight."], "structure": {"cell": {"a": 5.951, "c": 4.067}, "sites": [["Ru", "4g", 0.1585, 0.6585, 0], ["Zn", "4h", 0.3498, 0.8498, 0.5], ["P", "2a", 0, 0, 0]], "relaxed_in": "r²SCAN", "starting_structure": "a calculated one from the Alexandria database"}, "values": {"filled_shells": {"Ru 4d": {"electrons_per_atom": 7.7, "centre_eV": -2.84, "lower_mark_eV": -6.0, "upper_mark_eV": -0.8}, "Zn 3d": {"electrons_per_atom": 10.0, "centre_eV": -7.53, "lower_mark_eV": -7.9, "upper_mark_eV": -6.9}, "P 3p": {"electrons_per_atom": 3.4, "centre_eV": -5.49, "lower_mark_eV": -7.7, "upper_mark_eV": -3.0}}, "states_at_the_fermi_level_per_eV_per_atom": 0.32, "mean_states_per_eV_per_atom_in_ranges_from_the_fermi_level": {"−1.5 to 0 eV": 0.6, "−0.3 to 0 eV": 0.25, "0 to 0.3 eV": 0.35, "0 to 1.5 eV": 0.4}, "shares_at_the_fermi_level_percent": {"Ru 4d": 62, "P 3p": 13, "Zn 3d": 1, "the rest": 23}, "states_at_the_fermi_level_per_eV_per_atom_of_its_element": {"Ru 4d": 0.51, "Zn 3d": 0.01, "P 3p": 0.22}}, "ground_state": {"method": "r²SCAN", "program": "our DFT code", "energy_above_hull_meV_per_atom": 63, "magnetic_order": "none"}, "notes_on_the_results": {"notes": ["Within 1.5 eV of the Fermi level the density of states, per eV and atom and averaged over about 0.1 eV, is highest (0.93) at −0.75 eV. Within 1.5 eV of the Fermi level it is lowest (0.21) at −0.25 eV."]}, "run_times": {"this_property": ["Our DFT code, r²SCAN single point with density of states (10 atoms, 324 k-points, 1,936-point k-mesh for the density of states): 15 s on 16 vCPUs (AMD EPYC)."]}}